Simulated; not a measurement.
{"formula": "Al", "space_group": "Fm-3m", "property": "dilute substitutional solute", "of": {"solute": "Ir"}, "method": {"name": "r²SCAN supercell, relaxed in a fixed cell and corrected for its strain", "program": "dft", "known_error": "In pure non-magnetic metals, plain r²SCAN missed 22 measured heats of solution by 0.13 eV on average and up to 0.5, 32 changes of volume by 0.6 Å³ and up to 3.8, with transition metals' the worst, and 18 bindings with a vacancy by 0.07 eV and up to 0.2, and all three heats at saturation were 0.3 to 0.7 eV too high."}, "notes": ["One atom of Ir took the place of one of Al in a supercell of 48 atoms that repeats every 9.8 Å, and the atoms were relaxed in the fixed cell.", "No site between the atoms was calculated. Each relaxation kept its starting symmetry, so a lower form with less would have been missed. Zero-point motion and the entropy of vibrations are left out."], "caution": "The crystal's structure or ground state is in some doubt; see the notes after the results.", "structure": {"cell": {"a": 3.993}, "sites": [["Al", "4a", 0, 0, 0]], "relaxed_in": "r²SCAN", "starting_structure": "a measured one from the Crystallography Open Database"}, "values": {"replaces": "Al", "heat_of_solution_from_its_element_eV": -2.07, "heat_of_solution_at_saturation_eV": 0.95, "change_of_volume_Å3_per_solute_atom": -7.6, "strongest_binding_with_a_neighbouring_vacancy_eV": 0.06}, "ground_state": {"method": "r²SCAN", "program": "dft", "energy_above_hull_meV_per_atom": 0, "magnetic_order": "none"}, "notes_on_the_results": {"notes": ["Its heat of solution is −2.07 eV, counted from fcc Ir (space group Fm-3m), so dissolving it gives off heat. At saturation the heat is 0.95 eV, with a chemical potential, counted from the element at 0 K, of −3.02 eV for Ir, in equilibrium with solid Ir₂Al₉ from the Materials Project. The higher that is, the less dissolves.", "Relaxing moves the nearest atoms: 12 Al by 0.06 Å inwards on average. By the cell's stress and the host's bulk modulus, each atom of Ir would shrink the crystal by 7.6 Å³, or 47% of a mean atom's volume. For the fixed cell's strain, 0.01 eV has been taken off its energy there. The Ir has next to no moment.", "Its binding energy with a vacancy of Al at 2.82 Å is 0.06 eV, so they attract. There the Ir moves 0.14 Å away from the empty site. That is counted from the solute and the vacancy in cells of their own, with every cell corrected for its strain.", "The remaining notes are on the crystal's structure and ground state.", "Learned potentials relaxed some other structures of this formula and put them higher, and DFT didn't calculate them, so one may still be lower."]}, "run_times": {"this_property": ["Choice of a supercell: 5 s on 16 vCPUs (Intel Xeon).", "r²SCAN single point, 3 runs (1 atom, 10,080 k-points): 21 to 46 s each on 4 vCPUs (Intel Xeon), summing to 1.8 min.", "r²SCAN single point, 5 runs: from 18 s (48 atoms, 3×3×3 k-mesh, spin-polarised) to 1.8 min (47 atoms, 210 k-points) on 16 vCPUs, summing to 4.9 min.", "r²SCAN relaxation in a fixed cell, 6 runs (3×3×3 k-mesh): from 11 s (48 atoms, 3 steps) to 23 s (48 atoms, 4 steps) on 16 vCPUs, summing to 1.7 min.", "Together these used 1.9 vCPU-hours.", "Its runs, timed or not, include those on the perfect crystal, but not any shared ones behind its elements' energies and its competing phases."]}}